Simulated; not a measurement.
{"formula": "LiSrH3", "space_group": "Pm-3m", "property": "electric field gradients and quadrupole couplings", "method": {"name": "r²SCAN", "program": "dft", "known_error": "In our tests on 74 crystals, 83 quadrupole couplings of various elements lay typically 10% from the measured ones, and within 25% four times in five, though small ones can be far off."}, "notes": ["The gradients are for atoms at rest. Vzz is the tensor's principal value of largest size. A coupling is the size of eQVzz/h, for the isotope's tabulated quadrupole moment Q (Stone, IAEA, INDC(NDS)-0833, 2021).", "Our tests had no ²H.", "The remaining notes are on the crystal's structure and ground state.", "The gap in r²SCAN is typically 20 to 30% too narrow, by our tests."], "caution": "The crystal's structure or ground state is in some doubt; see the notes after the results.", "values": {"sites": {"Li": {"Vzz_1e21_V_per_m2": 0.0}, "Sr": {"Vzz_1e21_V_per_m2": 0.0}, "H": {"Vzz_1e21_V_per_m2": 0.174, "asymmetry": 0.0, "Vzz_axis": "along ⟨100⟩ (towards a neighbouring Li)", "isotope": "2H", "quadrupole_coupling_size_MHz": 0.012, "highest_NQR_line_MHz": 0.009}}}, "structure": {"cell": {"a": 3.795}, "sites": [["Li", "1a", 0, 0, 0], ["Sr", "1b", 0.5, 0.5, 0.5], ["H", "3d", 0.5, 0, 0]], "relaxed_in": "r²SCAN", "starting_structure": "a calculated one from the Alexandria database"}, "ground_state": {"method": "r²SCAN", "program": "dft", "energy_above_hull_meV_per_atom": 0, "magnetic_order": "none"}, "notes_on_the_results": {"notes": ["Among the atoms of H, Vzz lies along 3 different directions.", "The remaining notes are on the crystal's structure and ground state.", "Learned potentials relaxed some other structures of this formula and put them higher, and DFT didn't calculate them, so one may still be lower."]}, "run_times": {"this_property": ["r²SCAN single point with electric field gradients (5 atoms, 686 k-points): 4 s on 4 vCPUs (Intel Xeon)."]}}